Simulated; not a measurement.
{"formula": "ZrCl3", "space_group": "P6_3/mcm", "property": "relaxed structure and ground state", "method": {"name": "vdW-DF-cx", "program": "VASP 6.6.1", "in_general": "The crystal is relaxed with density functional theory in VASP, a plane-wave PAW code, using vdW-DF-cx, a nonlocal van der Waals functional, with spin. DFT starts from a learned potential's guess (PET-MAD or PET-OMat) where that lies near the starting structure, and from the starting structure too where the guess goes far. A few collinear magnetic orders are tried wherever a moment survives, and the relaxation keeps the starting symmetry unless such an order lowers it. All this is at 0 K, for perfectly ordered crystals, without zero-point energy, spin–orbit coupling or a Hubbard U. VASP gives the energies, forces and stresses, and our own optimiser moves the atoms and the cell, with the stress corrected for the finite cutoff.", "caveats": ["This is the usual hexagonal ZrCl₃. We have no sound measured structure of a monoclinic one."]}, "values": {"volume_Å3_per_atom": 27.06, "density_g_per_cm3": 3.03, "formation_energy_eV_per_atom": -1.93, "band_gap_eV": 0.0, "magnetic_order": "none"}, "structure": {"cell": {"a": 6.451, "c": 6.007}, "sites": [["Zr", "2b", 0, 0, 0], ["Cl", "6g", 0.3173, 0, 0.25]], "relaxed_in": "vdW-DF-cx", "starting_structure": "a calculated one from the Materials Project", "before_relaxation": {"space_group": "P6_3/mcm", "cell": {"a": 6.536, "c": 6.049}, "sites": [["Zr", "2b", 0, 0, 0], ["Cl", "6g", 0.3141, 0, 0.25]]}}, "notes_on_the_results": {"notes": ["Relaxed ZrCl₃: space group P6_3/mcm, 8 atoms in the primitive cell, 27.06 Å³ per atom, 3.03 g/cm³", "Neighbours: Zr has 6 Cl at 2.54 Å and 2 Zr at 3.00 Å [ZrCl₆ octahedron]. Cl has 2 Zr at 2.54 Å (73° apart).", "The strongest bonds, judged by their lengths, form chains, and the shortest contact between those is Cl–Cl at 3.82 Å.", "Formation energy: −1.930 eV per atom, from hcp Zr (space group P6_3/mmc) and Cl₂ molecules.", "Magnetism: no moments. No lower state came from starting with parallel or opposed spins.", "Band gap (vdW-DF-cx): none, so it is a metal. The density of states at the Fermi level, averaged over about 0.1 eV, is 0.36 per eV per atom."]}, "run_times": {"this_calculation": ["VASP, vdW-DF-cx single point, 6 runs (8 atoms): from 21 s (80 k-points, light settings) to 51 s (6×6×6 k-mesh) on 16 vCPUs, summing to 3.5 min.", "VASP, vdW-DF-cx single point, 4 runs (16 atoms, spin-polarised, light settings): from 62 s (48 k-points) to 1.8 min (40 k-points) on 32 vCPUs (AMD EPYC), summing to 5.8 min.", "The learned potential PET-OMat, finite-difference Hessian to precondition DFT's relaxation, 3 runs (8 atoms): 8 to 10 s each on 4 vCPUs (AMD EPYC), summing to 27 s.", "VASP, vdW-DF-cx relaxation, 3 runs (8 atoms, 3 steps): from 81 s (5×5×5 k-mesh) to 2.0 min (252 k-points) on 16 vCPUs, summing to 4.8 min.", "VASP, vdW-DF-cx single point with band energies (8 atoms, 5×5×5 k-mesh, bands at 304 k-points): 2.5 min on 16 vCPUs (Intel Xeon).", "Together these used 6.0 vCPU-hours."]}}